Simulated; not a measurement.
{"property": "binding of a point defect to a dislocation", "host": "AlP", "host_structure": "zinc-blende", "dislocation": "30° Shockley partial", "burgers_vector": "1/6⟨112⟩, 2.24 Å long", "line": "⟨110⟩", "glide_plane": "{111}", "core": "P core", "form": "glide set, with its core atoms paired along the line", "defect": "Cu in place of Al", "series": ["Substitutes for Al, and its vacancy, at the 30° Shockley partial (P core) in AlP, by defect", "Cu in place of Al at the dislocations of AlP, by dislocation"], "definition": "The defect's energy in the perfect crystal less that at its best place found at the core, each over the same cell without it, so that a positive value means attraction. The defect is defined by the atoms added and removed, and may take any shape. The main value has the Fermi level at the middle of each method's own gap, and on each side the charge that HSE06 makes stable there, among those found. The cores' own bands keep their filling.", "cell": "A periodic cell of 576 atoms, 15.5 Å long along the line, has two straight dislocations of opposite sign, joined by a ribbon of intrinsic stacking fault. Each lies 19 Å from the nearest other, and the cell was strained to cancel its mean stress, except along the line. The two cores are chemically unlike, and can carry opposite charges, which shifts each one's electrostatic potential. One dislocation takes the defect.", "method": "Plane-wave PAW DFT in our DFT code, at 0 K, with no vibrations or spin–orbit coupling. Every run has a cutoff of 330 eV (the middle of its fade, and below the program's default for many elements) and Gaussian smearing of 0.01 eV. r²SCAN relaxed the structures, at its own lattice. The values in HSE06 and a dielectric-dependent r²SCAN hybrid (13.6% exact exchange, which is 1/ε∞ in r²SCAN) are single points on those. Each supercell's energy follows our DFT code's search for lower electronic states, magnetic ones included. The reference is a perfect supercell of 576 atoms with the same length along the line. Forces are under 0.02 eV/Å, at the k-point (¼, ¼, ¼). Charged cells have Kumagai and Oba's correction, with r²SCAN's static permittivity (a mean of 9.5), and the two cells are aligned by the potential at the atoms farthest from the cores. A charge counts only where our own test finds its carriers bound to the defect, and not spread through the cell or along a core. A carrier that only a hybrid's own relaxation would trap is missed.", "search": "At the core the learned potential PET-MAD made 67 relaxations, from unlike sites and from random leaps. At each charge of the main search another learned potential relaxed 47 starts. DFT relaxed 14 structures: the lowest of those and some sites picked for their strain or bonding, and at other charges its own lowest and some with a bond opened. The perfect crystal was searched likewise, with 7 in DFT.", "known_errors": "This kind of calculation missed its small check against measurements. In Si, r²SCAN binds neutral O 44% and neutral B 90% more strongly than measured, and neutral Au 53% more weakly, though measurements average over sites. A weaker check of sites, mostly against images of nitride alloys, passed with 9 of 10: in eight cases in GaN, AlN and diamond (four from one experiment) r²SCAN puts the solute on the observed side of the core, as its size alone would, and in GaN it picks the dislocation that gathers more Al, but not the one that gathers more Mg. Binding energies in other hosts, and the charge levels, are unchecked. In 15 repeats, a cell with 1.8 times the atoms changed r²SCAN's binding by 0.025 eV (3%) on average, and by up to 0.08 eV (20%) for a charged dopant in GaAs. In 5, a longer line changed it by 0.016 eV (1%) on average. In 29 random cases, two searches from different seeds, one twice as wide and neither with exchanges of atoms, gave main values within 0.05 eV in 25. For a vacancy and an interstitial in SiC they differed by 0.6 and 0.7 eV (19 and 66%). In 6 cases the energy at some charge differed by over 0.1 eV, so the other charges and the levels are less sure. On 67 bindings in 14 semiconductors, r²SCAN in VASP differed by 0.024 eV (2%) on average, and at most by 0.18 eV (43%), for Cu in InP. That leaves out five in which VASP ended in another spin state, and those in which it gave no value. In 58 tests of r²SCAN, PBEsol and RPBE on small cells, these settings gave forces within 0.5% of those at 600 eV with the default cores.", "doubts": ["A charged defect's binding here includes the electrostatic potential of a charged line, which depends on the distance to the other core, and in a real crystal on its screening.", "Some of these results are doubtful; see the notes after them."], "charge": {"at_the_core": -1, "in_the_perfect_crystal": -1}, "binding_energy_eV": {"r²SCAN": 0.95, "HSE06": 1.01, "dielectric-dependent r²SCAN hybrid": 1.0}, "agreement": "All find attraction. They span 0.06 eV, or 6% of their mean size.", "by_charge": {"+2": {"r²SCAN at the core": "not calculated", "r²SCAN in the perfect crystal": "leaves holes in a band"}, "+1": {"r²SCAN at the core": "changes the other dislocation's bonds, probably by passing carriers to it", "r²SCAN in the perfect crystal": "4 P at 2.31–2.32 Å, 3.0 μB"}, "0": {"r²SCAN at the core": "changes the other dislocation's bonds, probably by passing carriers to it", "r²SCAN in the perfect crystal": "4 P at 2.31–2.32 Å, 2.0 μB"}, "−1": {"r²SCAN at the core": "4 P at 2.32–2.37 Å, 1.0 μB", "r²SCAN in the perfect crystal": "4 P at 2.31 Å, 1.0 μB", "binding_eV": {"r²SCAN": 0.95, "HSE06": 1.01}}, "−2": {"r²SCAN at the core": "4 P at 2.32–2.35 Å, 0.0 μB", "r²SCAN in the perfect crystal": "4 P at 2.30 Å, 0.0 μB", "binding_eV": {"r²SCAN": 0.77, "HSE06": 0.81}}}, "charge_levels": {"about": "Transitions between the charges that count, in eV above the perfect crystal's valence edge, so with no shallow, hydrogen-like ones. HSE06 has only the charges that r²SCAN makes stable in or near its gap, at the core or in the crystal. The core's are given only within the window in which the clean core stays neutral, as judged by the clean array's bands and by opening a bond to trap two carriers.", "r²SCAN": {"crystal's_gap": 1.92, "in_the_perfect_crystal": {"+1/0": 0.1, "0/−1": 0.54, "−1/−2": 1.17}, "window": [1.04, 1.38], "at_the_core": {"−1/−2": 1.35}, "binding_eV_with_the_Fermi_level_at_the_window's_ends": [0.95, 0.77]}, "HSE06": {"crystal's_gap": 2.28, "in_the_perfect_crystal": {"+1/0": 0.16, "0/−1": 0.63, "−1/−2": 1.35}, "window": [1.08, 1.72], "at_the_core": {"−1/−2": 1.55}, "binding_eV_with_the_Fermi_level_at_the_window's_ends": [1.01, 0.81]}}, "structures_in_r²SCAN": {"about": "Of the main states. Atoms are given in Å from the guest, with z along the line, and at the core y normal to {111}. The crystal's nearest neighbours are 2.37 Å apart. A Löwdin charge depends on its basis, and suits only a comparison of the two places.", "clean_core": {"period_ang": 7.75, "in_7.75_ang_of_line": {"rings_of_3_4_5_or_7_atoms": {"5": 3}, "atoms_without_their_four_usual_neighbours": {"P bonded to 3 Al and 1 P": 2}}, "shortest_and_longest_bonds_ang": {"Al–P": [2.32, 2.46], "P–P": [2.28, 2.28]}, "least_and_greatest_bond_angle_deg": [90, 125]}, "at_the_core": {"ang_from_the_core's_middle": 1.8, "side": "level with its middle", "clean_site's_Voronoi_volume_percent_over_the_crystal's": 8.7, "clean_site's_neighbours": {"P": 4}, "electron's_potential_energy_at_the_clean_site_over_the_far_atoms'_eV": -0.55, "nearest_atoms": "4 P at 2.32–2.37 Å", "ang_off_its_site": 0.04, "host_atoms_that_moved_over_0.3_bonds": 0, "Lowdin_charge_e": 0.83, "moment_added_to_the_cell_muB": 1.0, "guest's_Hirshfeld_moment_muB": 0.3, "charge_correction_eV": 0.08, "atoms": ["Cu 0.00 0.00 0.00", "P 1.26 -0.85 1.74", "P 1.10 -0.69 -1.96", "P -0.27 2.25 -0.64", "P -1.94 -0.85 1.07", "Al -1.39 3.09 1.23", "Al 0.16 0.00 3.62", "Al 1.96 3.12 -0.50", "Al -1.97 -3.15 0.36", "Al 3.41 0.02 1.67", "Al 1.30 -3.04 -1.89", "Al 3.33 0.04 -2.17", "Al 1.36 -3.18 1.97", "P -1.97 -0.94 3.33", "P -0.19 2.34 3.25", "Al 0.19 0.05 -4.04", "Al -4.05 0.07 0.67", "P 3.19 2.38 1.46"]}, "in_the_perfect_crystal": {"nearest_atoms": "4 P at 2.31 Å", "ang_off_its_site": 0.01, "host_atoms_that_moved_over_0.3_bonds": 0, "Lowdin_charge_e": 0.86, "moment_added_to_the_cell_muB": 1.0, "guest's_Hirshfeld_moment_muB": 0.32, "charge_correction_eV": 0.08, "atoms": ["Cu 0.00 0.00 0.00", "P 1.06 -0.84 -1.88", "P -2.19 -0.75 -0.07", "P -0.04 2.31 0.05", "P 1.14 -0.75 1.87", "Al 3.28 -0.04 -1.90", "Al -3.31 0.01 1.87", "Al 2.17 3.12 0.03", "Al 0.04 0.00 3.81", "Al -2.22 -3.10 -0.03", "Al 1.13 -3.10 1.91", "Al -1.12 3.13 -1.88", "Al 0.00 -0.04 -3.82", "Al 3.34 -0.02 1.96", "Al -1.11 3.18 1.92", "Al 1.12 -3.17 -1.96", "Al -3.37 -0.01 -1.94"]}}, "notes_on_the_results": {"doubts": ["In r²SCAN the clean cell would itself take up charge at that Fermi level, so the neutral line isn't the true reference there."]}, "run_times": ["r²SCAN relaxation of the host alone in the dipole's cell, with a search for lower electronic states, in our DFT code (576 atoms): 26 s on one H100.", "a search of a defect's sites and shapes, with the learned potential PET-MAD, 2 runs (576 atoms): 201 to 236 s each on 16 vCPUs (AMD EPYC).", "r²SCAN relaxation of the defect in the dipole's cell, with a search for lower electronic states, in our DFT code, 14 runs (576 atoms): 47 to 214 s each on one H100.", "relaxations with a learned potential, and not DFT, 10 runs (576 atoms): 3 to 9 s each on one shared H100.", "HSE06 single point of the defect in the dipole's cell, with a search for lower electronic states, in our DFT code, 2 runs (576 atoms): 66 to 74 s each on one H100.", "HSE06 single point of the host alone in the dipole's cell, with a search for lower electronic states, in our DFT code (576 atoms): 45 s on one H100.", "r²SCAN relaxation of carriers that the clean core traps, in the dipole's cell, with a search for lower electronic states, in our DFT code, 2 runs (576 atoms): 28 to 35 s each on one H100.", "HSE06 single point of carriers that the clean core traps, in the dipole's cell, with a search for lower electronic states, in our DFT code (576 atoms): 48 s on one H100.", "dielectric-dependent r²SCAN hybrid single point of the defect in the dipole's cell, with a search for lower electronic states, in our DFT code (576 atoms): 86 s on one H100.", "dielectric-dependent r²SCAN hybrid single point of the host alone in the dipole's cell, with a search for lower electronic states, in our DFT code (576 atoms): 65 s on one H100.", "r²SCAN relaxation of the host alone in the perfect supercell, with a search for lower electronic states, in our DFT code (576 atoms): 24 s on one H100.", "r²SCAN relaxation of the defect in the perfect supercell, with a search for lower electronic states, in our DFT code, 7 runs (576 atoms): 38 to 416 s each on one H100.", "HSE06 single point of the defect in the perfect supercell, with a search for lower electronic states, in our DFT code, 4 runs (576 atoms): 59 to 96 s each on one H100.", "HSE06 single point of the host alone in the perfect supercell, with a search for lower electronic states, in our DFT code (576 atoms): 44 s on one H100.", "dielectric-dependent r²SCAN hybrid single point of the defect in the perfect supercell, with a search for lower electronic states, in our DFT code (576 atoms): 129 s on one H100.", "dielectric-dependent r²SCAN hybrid single point of the host alone in the perfect supercell, with a search for lower electronic states, in our DFT code (576 atoms): 68 s on one H100."]}